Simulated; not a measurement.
{"formula": "K12O3SI4", "space_group": "Im-3m", "property": "orbital make-up of the electronic states", "method": {"name": "r²SCAN+rVV10, with Löwdin's projections of the states", "program": "our DFT code", "known_error": "In our tests on 61 crystals, our DFT code and VASP agreed within 0.05 eV on a centre and 1 point on a share nine times in ten, but another choice of orbitals often changes a share by 10 to 60% of itself, and typically moves a centre by 0.1 eV, or by 0.3 for an early metal's d and 0.7 for a metal's p."}, "notes": ["Our DFT code projects the states on free atoms' orbitals, made orthogonal by Löwdin's method, and our own script averages over energy, so counts and shares are approximate.", "A shell's centre is the mean energy of the middle 80% of its filled states, over all its element's atoms, and its marks are the means around their 10% and 90% points. Its count includes its share of the bonds, so a formally empty shell has one too.", "What a shell has below the lowest energy that is counted, as in the 2s bands of N, O and F, is left out, so its count can be short.", "Energies are from the valence-band top, and states are counted down to −12 eV, or −17 for K 3p. A shell may have gaps between its marks, so its centre is a mean and needn't be a level. Weight in a distant band can pull a mark far out, and the centre too.", "The shares of the highest filled and the lowest empty state are means over any states that are degenerate with them. Those within 0.3 eV can differ, since a flatter band nearby can outweigh that state.", "These states are calculated without spin–orbit coupling, which would split I 5p.", "The remaining notes are on the crystal's structure and ground state.", "The gap in r²SCAN+rVV10 is typically 20 to 30% too narrow, by our tests."], "caution": "Some of these results are doubtful; see the notes after them.", "values": {"filled_shells": {"K 3p": {"electrons_per_atom": 6.0, "centre_eV": -14.0, "lower_mark_eV": -14.5, "upper_mark_eV": -13.4}, "O 2p": {"electrons_per_atom": 5.4, "centre_eV": -0.44, "lower_mark_eV": -0.8, "upper_mark_eV": -0.1}, "S 3p": {"electrons_per_atom": 5.4, "centre_eV": -0.74, "lower_mark_eV": -1.0, "upper_mark_eV": -0.1}, "I 5p": {"electrons_per_atom": 5.7, "centre_eV": -3.52, "lower_mark_eV": -3.7, "upper_mark_eV": -3.3}}, "shares_within_0.3_eV_of_the_valence_band_top_percent": {"O 2p": 79, "S 3p": 13, "the rest": 7}, "shares_within_0.3_eV_of_the_conduction_band_bottom_percent": {"I 5p": 2, "O 2p": 1, "S 3p": 1, "the rest": 97}, "shares_of_the_highest_filled_state_percent": {"O 2p": 69, "S 3p": 25, "the rest": 5}, "shares_of_the_lowest_empty_state_percent": {"the rest": 100}}, "structure": {"cell": {"a": 10.838}, "sites": [["K", "12d", 0.25, 0, 0.5], ["K", "12e", 0.2695, 0, 0], ["O", "6b", 0, 0.5, 0.5], ["S", "2a", 0, 0, 0], ["I", "8c", 0.25, 0.25, 0.25]], "relaxed_in": "r²SCAN+rVV10", "starting_structure": "a calculated one from the Alexandria database"}, "ground_state": {"method": "r²SCAN+rVV10", "program": "our DFT code", "energy_above_hull_meV_per_atom": 36, "magnetic_order": "none"}, "notes_on_the_results": {"notes": ["The highest energy at which K 3p holds most of the states is −13.04 eV, and the next band begins 2.80 eV above that.", "The rest of the states lies in shells that aren't named, such as most elements' outer s, or in no orbital, as between the atoms. At the conduction-band bottom it is so large that the named shells are a poor description. Most metals' empty p shells aren't projected on, so their neighbours' counts and shares take in part of that weight."]}, "run_times": {"this_property": ["Our DFT code, r²SCAN+rVV10 single point with density of states (20 atoms, 4×4×4 k-mesh, 8×8×8 k-mesh for the density of states): 86 s on 16 vCPUs (Intel Xeon)."]}}